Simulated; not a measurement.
{"formula": "AgZnGaS3", "space_group": "Cm", "property": "point defect", "of": {"defect": "interstitial H"}, "method": {"name": "HSE06 supercell at one k-point, with the atoms held where r²SCAN left them after a search in PBEsol, and corrected for its size", "program": "VASP 6.6.1, with our DFT code for the band gap and the permittivities, and pydefect 0.10.1 for the correction", "known_error": "Hydrogen's levels were 0.09 eV from measured ones on average in eight semiconductors."}, "notes": ["Charges from +1 to −1 were calculated, in a supercell of 48 atoms whose images lie 9.5 Å apart. There, at one mean-value k-point, away from Γ, VASP relaxed twelve defect structures with PBEsol, and then, with r²SCAN, the best at each charge that the defect held. A relaxation stops, often at its first step in the second functional, once it is predicted to gain under 4 meV more in the first or 8 meV in the second, and that gain is counted. One that runs out of steps may have up to 50 meV left. The size correction (after Kumagai and Oba) uses a static permittivity of 8.6 to 9.4 by axis.", "Only its likeliest places were calculated, so a lower one may have been missed. Only the nearest neighbours are listed, so longer bonds may be left out.", "The remaining notes are on the crystal's structure and ground state.", "r²SCAN puts Cu's and Ag's filled d levels too high, so such a compound's gap is typically 0.6 to 1.1 eV too narrow, and can close."], "values": {"host_band_gap_eV": 1.93, "stable_charges": [1, -1], "transition_levels": [{"charges": "+1/-1", "above_valence_band_eV": 1.68, "below_conduction_band_eV": 0.26}]}, "structure": {"cell": {"a": 12.933, "b": 3.798, "c": 5.666, "beta": 115.86}, "sites": [["Ag", "2a", 0, 0, 0], ["Zn", "2a", 0.3326, 0, 0.3155], ["Ga", "2a", 0.6638, 0, 0.6643], ["S", "2a", 0.1777, 0, 0.4378], ["S", "2a", 0.4986, 0, 0.6981], ["S", "2a", 0.8182, 0, 0.0662]], "relaxed_in": "r²SCAN", "starting_structure": "a calculated one, made by putting other elements into a structure from the Materials Project or the Crystallography Open Database and relaxing it with the learned potential PET-OMat"}, "ground_state": {"method": "r²SCAN", "program": "our DFT code", "energy_above_hull_meV_per_atom": 22, "magnetic_order": "none"}, "notes_on_the_results": {"notes": ["VASP then ran HSE06 on three of the defect's structures and on the perfect cell, with the atoms held. Those are the states that were stable in r²SCAN or might become so, and the hybrid hasn't tested any other charge. The valence-band top is the perfect cell's highest level, moved by r²SCAN's step from its k-point to the true top, and the gap of 1.9 eV is HSE06's by our DFT code.", "As the Fermi level rises through the gap, the defect's charge goes from +1 to −1. (+1/−1) lies 1.68 eV above the valence-band top and 0.26 eV below the conduction-band bottom. It takes more than one electron at once (negative U), and there the charge 0 lies 0.22 eV higher by a hydrogen-like estimate.", "Counting from the valence-band top, the study from r²SCAN's energies, in the same gap, has (+1/−1) at 1.57 eV.", "At a charge of +1, it has 1 S at 1.38 Å, and one Ag atom has moved 0.7 Å away from it. At a charge of −1, it has 2 Ga at 1.74 Å."]}, "run_times": {"this_property": ["Our DFT code, r²SCAN single point (6 atoms, 64 k-points): 4 s on 4 vCPUs (AMD EPYC 9R45).", "Our DFT code, HSE06 single point with band energies (6 atoms, 135 k-points, bands at 1 k-point): 69 s on 16 vCPUs (Intel Xeon).", "Our DFT code, r²SCAN single point with band energies (6 atoms, 135 k-points, bands at 4 k-points): 13 s on 4 vCPUs (Intel Xeon).", "Our DFT code, r²SCAN DFPT Γ-point phonons, permittivity and Born charges with their ground state (6 atoms, 200 k-points, 1,372-point k-mesh for the density and further k-points of its own for the field's response): 49 s on 16 vCPUs (AMD EPYC).", "pydefect, finite-size charge corrections, 18 runs: 1 to 3 s each on 4 vCPUs, summing to 37 s.", "Its runs, timed or not, include those on the perfect crystal, and the semilocal search for the defect's structures."]}}